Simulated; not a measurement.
{"formula": "CdAl2Br6Cl2", "space_group": "P-3", "property": "band gap", "method": {"name": "HSE06, without phonons or spin–orbit coupling, but for the values that name the coupling", "program": "dft"}, "structure": {"cell": {"a": 6.61, "c": 9.238}, "sites": [["Cd", "1a", 0, 0, 0], ["Al", "2d", "1/3", "2/3", 0.2645], ["Br", "6g", -0.0035, 0.3385, 0.177], ["Cl", "2d", "1/3", "2/3", 0.4903]], "relaxed_in": "r²SCAN+rVV10", "starting_structure": "a calculated one from the Alexandria database"}, "values": {"band_gap_eV": 4.35, "gap_type": "direct", "valence_top_at": "Γ", "conduction_bottom_at": "Γ", "least_direct_gap_eV": 4.35, "band_gap_with_spin_orbit_eV": 4.25}, "ground_state": {"method": "r²SCAN+rVV10", "program": "dft", "energy_above_hull_meV_per_atom": 50, "band_gap_eV": 3.69, "magnetic_order": "none"}, "notes_on_the_results": {"notes": ["The gap with spin–orbit coupling is HSE06's, less the 0.10 eV that the coupling takes from the gap in r²SCAN on this structure."], "on_the_method": {"known_error": "In our tests on ten ionic halides to which it gave 4 to 6 eV, HSE06 was 1.1 to 2.6 eV narrower than the measured band gap."}}, "run_times": {"this_property": ["HSE06 single point with band energies (11 atoms, 18 k-points, bands at 4 k-points): 16 s on 16 vCPUs (AMD EPYC).", "r²SCAN single point, 2 runs (11 atoms): 10 s (24 k-points) and 17 s (150 k-points) on 4 vCPUs (Intel Xeon).", "r²SCAN single point with band energies, 2 runs (11 atoms, 24 k-points): 14 s (bands at 18 k-points) and 17 s (bands at 38 k-points) on 4 vCPUs (Intel Xeon).", "r²SCAN+SOC single point with band energies (11 atoms, 24 k-points, with a search for the band edges over many further k-points): 20 s on 16 vCPUs (Intel Xeon).", "Together these used 13 vCPU-minutes.", "Of these, the runs added for a study of the band edges with spin–orbit coupling (methods run: r²SCAN, r²SCAN+SOC) used 9.2 vCPU-minutes.", "A calculation may also rest on runs that weren't added for it."]}}